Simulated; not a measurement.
{"formula": "CaNbO4", "space_group": "P-1", "property": "refractive index and optical absorption", "method": {"name": "r²SCAN by independent particles, moved to HSE06's gap, without excitons, local fields, phonons or spin–orbit coupling", "program": "dft", "known_error": "In our tests on 54 crystals with direct gaps over 1.2 eV, it missed the refractive index measured below the gap by 3% on average, while Abbe numbers were about a quarter too high, and absorption near the edge was often only half the measured."}, "notes": ["Local fields, which are strong in an O–O pair, would lower the index most along its bond, and can halve the birefringence.", "The onsets share the error of HSE06's gap. In our tests on 35 oxides of early transition metals to which it gave over 4 eV, HSE06's gap was always wider than the measured one, mostly an edge of absorption, by 1.0 eV on average.", "Coordinates of k are in the reciprocal axes of the conventional cell.", "The remaining notes are on the crystal's structure and ground state.", "In a wide-gap oxide of Ti, V, Nb, Ta, Mo or W, the gap in r²SCAN is typically 0 to 15% below the measured edge of absorption, by our tests."], "values": {"refractive_index_at_long_wavelengths": 1.93, "electronic_permittivity": 3.74, "refractive_index_at_589_nm": 1.98, "refractive_index_at_589_nm_by_polarisation": {"at 35° from b": 1.9, "at 44° from a": 1.94, "at 21° from c": 2.09}, "birefringence_at_long_wavelengths": 0.173, "birefringence_at_589_nm": 0.192, "abbe_number": 31, "onset_of_direct_absorption_at_1_per_μm_eV": 4.75, "onset_above_band_gap_eV": 0.06, "onset_of_direct_absorption_at_10_per_μm_eV": 4.94, "direct_absorption_at_589_nm_per_μm": 0, "efficiency_of_an_ideal_solar_cell_0.5_μm_thick_by_direct_absorption_percent": 0.0}, "structure": {"cell": {"a": 5.289, "b": 5.408, "c": 6.408, "alpha": 70.84, "beta": 78.31, "gamma": 83.44}, "sites": [["Ca", "2i", 0.2029, 0.4249, 0.235], ["Nb", "2i", 0.2723, 0.0827, 0.8496], ["O", "2i", 0.0158, 0.8058, 0.9269], ["O", "2i", 0.1766, 0.3476, 0.6175], ["O", "2i", 0.4873, 0.0544, 0.3848], ["O", "2i", 0.4966, 0.7532, 0.041]], "relaxed_in": "r²SCAN", "starting_structure": "a calculated one from the Alexandria database"}, "ground_state": {"method": "r²SCAN", "program": "dft", "energy_above_hull_meV_per_atom": 67, "magnetic_order": "none"}, "notes_on_the_results": {"notes": ["Every transition is moved up by 1.18 eV, which makes the least direct gap 4.75 eV, as in HSE06. The band gap in HSE06 is 4.70 eV, and without phonons nothing is absorbed between the two.", "The transition across r²SCAN's least direct gap, at a point near k = (0.38, −0.15, 0.48), is weak: its Kane energy 2|p|²/m is 0.56 eV, as a mean over polarisations. The first transition at that point whose mean Kane energy is 1 eV or more lies 1.83 eV higher.", "Some polarisation reaches 1 per μm at 4.75 eV, and at 5.38 eV all of them do, a spread of 0.63 eV. The first polarisation lies at 25° from c and the last at 20° from a, 86° apart.", "Up to 12 eV, the mean ε₂, smoothed, has peaks of 3.0 at 5.1 eV, 5.1 at 6.7 eV, 4.7 at 7.7 eV and 5.1 at 10.5 eV."]}, "run_times": {"this_property": ["HSE06 single point with band energies (12 atoms, 36 k-points, bands at 7 k-points): 18 s on 16 vCPUs (AMD EPYC).", "r²SCAN single point with independent-particle optics, 2 runs (12 atoms, 100 k-points): 20 s (1 k-point for the optics, 42 empty bands) and 3.0 min (57 empty bands) on 4 vCPUs (AMD EPYC).", "Together these used 18 vCPU-minutes."]}}